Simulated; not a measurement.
{"formula": "MgRh3Zn2", "space_group": "P4/mmm", "property": "plasma frequency and Fermi velocity", "method": {"name": "r²SCAN", "program": "The DFT code and BoltzTraP2 26.3.1", "known_error": "In our tests on 28 metals, its plasma frequencies missed the measured ones by 13% in the median and were mostly too high, most of all in the magnets Fe and FeSn, at 1.7 and 2.6 times the measured."}, "notes": ["BoltzTraP2 interpolated the bands from 544 irreducible k-points. The sums over the Fermi surface are at 300 K, without spin–orbit coupling. The plasma frequency is Drude's, unscreened. All electrons are taken to have one mean free path λ, which isn't calculated. Correlations that make electrons heavier are left out."], "structure": {"cell": {"a": 3.024, "c": 9.041}, "sites": [["Mg", "1a", 0, 0, 0], ["Rh", "1d", 0.5, 0.5, 0.5], ["Rh", "2h", 0.5, 0.5, 0.1771], ["Zn", "2g", 0, 0, 0.3373]], "relaxed_in": "r²SCAN", "starting_structure": "a calculated one from the Alexandria database"}, "values": {"plasma_frequency_eV": 6.8, "rms_fermi_velocity_1e5_m_per_s": 7.29, "resistivity_times_mean_free_path_1e-16_ohm_m2": 7.91, "lowest_plasma_frequency_eV": 6.28, "highest_plasma_frequency_eV": 7.04, "resistivity_times_mean_free_path_along_best_axis_1e-16_ohm_m2": 7.26, "resistivity_times_mean_free_path_along_worst_axis_1e-16_ohm_m2": 9.65}, "ground_state": {"method": "r²SCAN", "program": "dft", "energy_above_hull_meV_per_atom": 5, "magnetic_order": "none"}, "notes_on_the_results": {"notes": ["The plasma frequency is 7.04 eV in the ab plane and 6.28 along c, with a root mean square of 6.80. On their own k-mesh, these sums have 0.46 states per eV and atom at the Fermi level.", "The resistivity times λ is 7.26 × 10⁻¹⁶ Ω m² in the ab plane and 9.65 along c, with a harmonic mean of 7.91."]}, "run_times": {"this_property": ["r²SCAN single point with band energies, 4 runs (6 atoms, 486 k-points): from 10 s (bands at 98 k-points) to 18 s (bands at 320 k-points) on 4 vCPUs (AMD EPYC), summing to 58 s.", "r²SCAN single point with band energies (6 atoms, 486 k-points, bands at 544 k-points): 8 s on 16 vCPUs (AMD EPYC).", "BoltzTraP2, band interpolation and Boltzmann transport, 3 runs (6 atoms, 8 bands): from 12 s (98 irreducible k-points) to 13 s (544 irreducible k-points) on 4 vCPUs (AMD EPYC), summing to 38 s.", "Together these used 8.5 vCPU-minutes."]}}